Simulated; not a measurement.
{"formula": "YMgFe2O6", "space_group": "P1", "property": "refractive index and optical absorption", "method": {"name": "r²SCAN+U by independent particles, moved to HSE06's gap, without excitons, local fields, phonons or spin–orbit coupling", "program": "dft", "known_error": "We have no test on magnets, and in our tests on 54 other crystals with direct gaps over 1.2 eV, it missed the refractive index measured below the gap by 3% on average."}, "notes": ["HSE06 can hold up moments and open a false gap in a compound that is really a metal, as many with one d electron or a mixed valence are.", "The onsets share the error of HSE06's gap. In our tests on 44 magnetic insulators of 3d metals, HSE06 missed the measured gap, mostly an edge of absorption, by 0.7 eV on average, and was usually too wide.", "Coordinates of k are in the reciprocal axes of the conventional cell.", "The remaining notes are on the crystal's structure and ground state.", "In our tests on oxides, the gap in r²SCAN with a U missed measured ones by 0.5 eV on average, and was about as often too wide as too narrow.", "r²SCAN+U can choose the wrong magnetic order, or give one to a crystal that really has none."], "caution": "Some of these results are doubtful; see the notes after them.", "values": {"refractive_index_at_long_wavelengths": 2.6, "electronic_permittivity": 6.74, "refractive_index_at_589_nm": 2.49, "refractive_index_at_589_nm_by_polarisation": {"at 10° from c": 2.69, "at 11° from b": 2.62, "nearly perpendicular to the bc plane": 2.78}, "birefringence_at_long_wavelengths": 0.587, "birefringence_at_589_nm": 0.16, "abbe_number": null, "onset_of_direct_absorption_at_1_per_μm_eV": 1.63, "onset_above_band_gap_eV": 0.32, "onset_of_direct_absorption_at_10_per_μm_eV": 1.76, "direct_absorption_at_589_nm_per_μm": 25, "efficiency_of_an_ideal_solar_cell_0.5_μm_thick_by_direct_absorption_percent": 22.7}, "structure": {"cell": {"a": 5.161, "b": 5.55, "c": 7.369, "alpha": 88.8, "beta": 89.18, "gamma": 89.66}, "sites": [["Y", "1a", 0, 0, 0], ["Y", "1a", 0.5004, 0.3354, 0.4952], ["Mg", "1a", 0.4691, 0.4755, 0.9808], ["Mg", "1a", 0.9699, 0.8554, 0.4657], ["Fe", "1a", 0.484, 0.9091, 0.2484], ["Fe", "1a", 0.4872, 0.8931, 0.7437], ["Fe", "1a", 0.9845, 0.4334, 0.2452], ["Fe", "1a", 0.9886, 0.4416, 0.7528], ["O", "1a", 0.085, 0.4747, 0.5125], ["O", "1a", 0.1619, 0.7434, 0.2073], ["O", "1a", 0.1937, 0.7209, 0.8239], ["O", "1a", 0.2724, 0.2394, 0.8069], ["O", "1a", 0.3014, 0.246, 0.1893], ["O", "1a", 0.3493, 0.9484, 0.5106], ["O", "1a", 0.5877, 0.8663, 0.9908], ["O", "1a", 0.6677, 0.5765, 0.7044], ["O", "1a", 0.6819, 0.6269, 0.3197], ["O", "1a", 0.7794, 0.066, 0.6825], ["O", "1a", 0.794, 0.116, 0.3027], ["O", "1a", 0.8547, 0.3884, 0.9913]], "relaxed_in": "r²SCAN+U (U = 2.5 eV on Fe)", "starting_structure": "a guess, made by putting other elements into a known structure and scaling its cell"}, "ground_state": {"method": "r²SCAN+U", "program": "dft", "energy_above_hull_meV_per_atom": 83, "magnetic_order": "ferrimagnetic"}, "notes_on_the_results": {"notes": ["Every transition is moved up by 0.87 eV, which makes the least direct gap 1.63 eV, as in HSE06. The band gap in HSE06 is 1.31 eV, and without a phonon or the flip of a spin nothing is absorbed between the two.", "The transition across r²SCAN+U's least direct gap, at a point near k = (0.31, −0.23, 0.46), is weak: its Kane energy 2|p|²/m is 0.12 eV, as a mean over polarisations. No transition at that point up to 3.0 eV higher has a mean Kane energy of 1 eV.", "Some polarisation reaches 1 per μm at 1.63 eV, and at 1.77 eV all of them do, a spread of 0.14 eV. The first polarisation lies at 5° from c and the last at 30° from a, 90° apart.", "Up to 9 eV, the mean ε₂, smoothed by 0.1 eV, has peaks of 6.3 at 2.0 eV, 5.4 at 4.0 eV and 6.1 at 4.9 eV.", "Light of 589 nm lies above the direct gap, so the index there is the real part of a complex one, which we haven't tested and which can change fast with the wavelength. The mean index doesn't rise from 656 nm to 486, where it is 3.09 and 2.41, so it has no Abbe number.", "Sunlight (AM1.5G) offers 35.5 mA/cm² above the band gap of 1.31 eV, of which a film 500 nm thick on a mirror, with no reflection at its front, absorbs 24.4 by direct transitions. With only the radiative loss of a perfect absorber with that gap, a film's efficiency would be 22.7%. That is as uncertain as the absorption near the edge.", "The shift exceeds the gap that it corrects, so the strength of the absorption near the edge is uncertain. Where that absorption is strong, the index is uncertain too, even at long wavelengths. In a magnet one shift for all transitions is crude, and those within an ion's own shell, which colour many such crystals, are missing.", "The remaining notes are on the crystal's structure and ground state.", "The crystal's relaxation began in space group Pmn2_1 with 20 atoms in the primitive cell, and didn't keep that symmetry.", "Its opposed Fe moments are equal, as in an antiferromagnet, and it counts as ferrimagnetic only because no symmetry relates their sites.", "Against the structure on which the magnetic orders were first compared, the lowest one's relaxation strains the crystal by up to 2.5% and shifts atoms by up to 0.28 Å."]}, "run_times": {"this_property": ["HSE06 single point with band energies (20 atoms, 32 k-points, bands at 6 k-points, spin-polarised): 1.8 min on 16 vCPUs (Intel Xeon).", "r²SCAN+U single point with independent-particle optics (20 atoms, 480 k-points, 240-point k-mesh for the optics, 170 bands, k·p interpolation between the k-points, spin-polarised): 5.6 min on 16 vCPUs (Intel Xeon).", "r²SCAN+U single point with independent-particle optics (20 atoms, 480 k-points, 1 k-point for the optics, 55 empty bands, spin-polarised): 9.7 min on 16 vCPUs (Intel Xeon).", "Together these used 4.5 vCPU-hours."]}}